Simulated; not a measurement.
{"title": "P in place of Si, by its depth in Si(111)-2×2 with adatoms", "sort": "surface segregation", "process": "epitaxy on Si from the vapour, or its doping, pretreatment or contamination", "equation": "P (deep) + Si (shallow) → P (shallow) + Si (deep)", "surface": "Si(111)-2×2 with adatoms: one adatom over a second-layer atom (the T4 site) and one rest atom in each 2×2 unit, as a model of the clean face's larger reconstruction. It is clean.", "series": [{"series": "surface segregation, as the face changes (dopant: P; crystal: Si; cover: none)", "what_changes": "the face", "here": "(111)-2×2 with adatoms"}, {"series": "surface segregation, as the dopant changes (crystal: Si; face: (111)-2×2 with adatoms; cover: none)", "what_changes": "the dopant", "here": "P"}, {"series": "surface segregation, as the crystal changes (dopant: P; face: (111)-2×2 with adatoms; cover: none)", "what_changes": "the crystal", "here": "Si"}], "method": {"slab": "The slab has 10 atomic layers, and was built at the bulk's r²SCAN+rVV10 lattice constants. Its lowest two layers are held, as is the underside's ending of H. The top's reconstruction and cover were chosen, and weren't tested against others. The dopant was relaxed from the lattice's sites. No other form, such as an interstitial, was searched for. For this record DFT relaxed all but the 36 held atoms of the slab's 135 (Si₁₂₂PH₁₂), in a periodic cell of 13.31 by 13.31 Å at 60° (1.54 nm²) that is 27.5 Å high.", "dft": "Plane-wave PAW DFT in our DFT code, with a cutoff of 510 eV (around which the plane waves fade out), a 2×2 mesh of k-points shifted from Γ by 0.5 and 0.5 of a step, Gaussian smearing of 0.02 eV and a dipole correction. Structures were converged on r²SCAN+rVV10's own forces, to 0.03 eV/Å unless a doubt says otherwise, by our optimiser, in which a learned potential only chooses the next point. Each energy is then a single point with a search for lower electronic states, magnetic ones included. The values in HSE06-D3(BJ), rev-vdW-DF2 and RPBE are such single points on r²SCAN+rVV10's structures, and not those methods' own minima or saddles. RPBE has no dispersion term, so can put a state that dispersion binds, as it does a large adsorbed molecule, far too high.", "search": "Each slab was relaxed by DFT from the built lattice, with no search for rebuilt forms, so a lower form may exist.", "warnings": "The optimiser's points go through the program's interface for dynamics, which can warn of a trajectory's energy whenever the search jumps to an unrelated structure. A real change of electronic state at a given structure shows against its single point, and is then listed as a doubt."}, "known_errors": ["This sort of step missed our check against measurements. Against 6 measured segregation enthalpies on Si(001) and Ge(001), r²SCAN+rVV10 was off by 0.29 eV on average (53% of their mean size), and too low in 4. On the same structures the error was 0.30 eV (53%) in HSE06-D3(BJ), 0.26 eV (47%) in rev-vdW-DF2, 0.28 eV (51%) in RPBE. Of 9 differences over 0.3 eV between those cases, r²SCAN+rVV10 had the right sign in 8, and was off by 0.39 eV (72%) on average. The references are all one laboratory's, from growth that may not have reached equilibrium, and no compound was checked.", "On our structures, mostly of non-metals, VASP's single points repeated 133 of r²SCAN+rVV10's barriers to 0.008 eV on average (1% of their mean size), and 159 reaction energies to 0.012 eV (1%). A finer k-mesh moved such values by under 0.01 eV on average (under 1%), and by 0.17 eV at most.", "Segregation energies can depend more on the k-mesh than that average, where the dopant gives a carrier. A dopant can also give its carrier to the surface's own states, and its energy then needn't have levelled off by the deep reference's layer.", "Energies are electronic ones, extrapolated to no smearing, with no zero-point, thermal or entropy terms and no spin–orbit coupling. They hold for this slab and coverage, and the slab's size wasn't varied for this case."], "doubts": ["Some of these results are doubtful; see the notes after them."], "values": [{"quantity": "segregation energy to an adatom's place", "definition": "The neutral slab's energy with the P atom there, less that with it in the sixth atomic layer, so it's negative where the shallower site is favoured. There is one P atom to 154 Å² of the face, so neither state is the dilute bulk's. Where a layer has several such sites, the lowest counts.", "eV": {"r²SCAN+rVV10": -0.21, "HSE06-D3(BJ)": -0.17, "rev-vdW-DF2": -0.22, "RPBE": -0.25}, "agreement": "The slab's 3 methods with dispersion agree on the sign, and span 0.05 eV, or 24% of r²SCAN+rVV10's value. RPBE, without dispersion, has the same sign as r²SCAN+rVV10."}, {"quantity": "segregation energy to the top atomic layer (a site that bears an adatom)", "definition": "As for the value before, at this site.", "eV": {"r²SCAN+rVV10": -0.33, "HSE06-D3(BJ)": -0.32, "rev-vdW-DF2": -0.36, "RPBE": -0.37}, "agreement": "The slab's 3 methods with dispersion agree on the sign, and span 0.04 eV, or 12% of r²SCAN+rVV10's value. RPBE, without dispersion, has the same sign as r²SCAN+rVV10."}, {"quantity": "segregation energy to the top atomic layer (a threefold site)", "definition": "As for the value before, at this site.", "eV": {"r²SCAN+rVV10": -1.24, "HSE06-D3(BJ)": -1.15, "rev-vdW-DF2": -1.11, "RPBE": -1.18}, "agreement": "The slab's 3 methods with dispersion agree on the sign, and span 0.13 eV, or 10% of r²SCAN+rVV10's value. RPBE, without dispersion, has the same sign as r²SCAN+rVV10."}, {"quantity": "segregation energy to the second atomic layer", "definition": "As for the value before, at this site.", "eV": {"r²SCAN+rVV10": -0.41, "HSE06-D3(BJ)": -0.47, "rev-vdW-DF2": -0.41, "RPBE": -0.43}, "agreement": "The slab's 3 methods with dispersion agree on the sign, and span 0.06 eV, or 15% of r²SCAN+rVV10's value. RPBE, without dispersion, has the same sign as r²SCAN+rVV10."}, {"quantity": "segregation energy to the third atomic layer", "definition": "As for the value before, at this site.", "eV": {"r²SCAN+rVV10": -0.37, "HSE06-D3(BJ)": -0.38, "rev-vdW-DF2": -0.32, "RPBE": -0.35}, "agreement": "The slab's 3 methods with dispersion agree on the sign, and span 0.06 eV, or 16% of r²SCAN+rVV10's value. RPBE, without dispersion, has the same sign as r²SCAN+rVV10."}], "notes": ["HSE06-D3(BJ)'s values are less sure, since the program warned of the state “P in the top atomic layer (a site that bears an adatom)”, the state “P in the top atomic layer (a threefold site)”, the state “P in the second atomic layer”, the state “P in the third atomic layer” and the state “P in the sixth atomic layer” (dispersion reference change)."], "states": {"about": "All of these are r²SCAN+rVV10's, unless a key names another method. An atom's number is its place in the cell, and a bonded neighbour is any atom within about 1.3 times the sum of the covalent radii, which at a saddle can be a mere contact. Bader's charges are left out where their basins were doubtful, and on a slab with covalent bonds between like atoms, where their signs can mislead. Löwdin's are on another scale, and are too positive by the electrons that their orbitals miss, as their mean shows. Atoms' moments are Hirshfeld's. A slab's gap and edges are those of the whole thin slab at its k-points, surface states and underside included, so they aren't the material's own. Those points omit Γ, so they can overstate even the slab's gap, and serve only to compare states. The dipole is the whole cell's, and is positive where its positive end is on top.", "each": [{"state": "P in an adatom's place", "formula": "Si₁₂₂PH₁₂", "forms_relaxed_by_dft": 1, "bonded_neighbours_Å": {"P134": "Si4 2.45, Si2 2.45, Si6 2.45, Si16 2.54"}, "loewdin_charges_e": {"P134": -0.01, "mean of all atoms": 0.04}, "moments_muB": {"cell": 1.0, "P134": 0.3, "Si28": 0.15}, "gap_eV": {"r²SCAN+rVV10": 0.42, "HSE06-D3(BJ)": 0.73}, "band_edges_from_the_vacuum_eV": {"r²SCAN+rVV10": {"highest_filled": -5.09, "lowest_empty": -4.67}, "HSE06-D3(BJ)": {"highest_filled": -5.23, "lowest_empty": -4.5}}, "dipole_e_Å": -0.28, "positions_Å": "Si2 8.97 0.17 20.63; Si4 12.01 1.92 20.63; Si6 8.97 3.68 20.63; Si16 9.98 1.93 19.46; P134 9.98 1.92 22.00"}, {"state": "P in the top atomic layer (a site that bears an adatom)", "formula": "Si₁₂₂PH₁₂", "forms_relaxed_by_dft": 1, "bonded_neighbours_Å": {"P6": "Si16 2.32, Si20 2.40, Si17 2.40, Si134 2.53"}, "loewdin_charges_e": {"P6": -0.04, "mean of all atoms": 0.04}, "moments_muB": {"cell": 1.0, "Si134": 0.32, "Si2": 0.12, "Si4": 0.12}, "gap_eV": {"r²SCAN+rVV10": 0.48, "HSE06-D3(BJ)": 0.77}, "band_edges_from_the_vacuum_eV": {"r²SCAN+rVV10": {"highest_filled": -4.88, "lowest_empty": -4.41}, "HSE06-D3(BJ)": {"highest_filled": -5.0, "lowest_empty": -4.23}}, "dipole_e_Å": -0.26, "positions_Å": "P6 8.96 3.71 20.69; Si16 9.98 1.94 19.60; Si17 6.62 3.71 20.15; Si20 10.12 5.73 20.16; Si134 9.98 1.93 22.17"}, {"state": "P in the top atomic layer (a threefold site)", "formula": "Si₁₂₂PH₁₂", "forms_relaxed_by_dft": 1, "bonded_neighbours_Å": {"P3": "Si14 2.28, Si17 2.29, Si15 2.29"}, "loewdin_charges_e": {"P3": -0.15, "mean of all atoms": 0.04}, "moments_muB": {"cell": 1.0, "Si135": 0.35}, "gap_eV": {"r²SCAN+rVV10": 0.22, "HSE06-D3(BJ)": 0.48}, "band_edges_from_the_vacuum_eV": {"r²SCAN+rVV10": {"highest_filled": -4.62, "lowest_empty": -4.4}, "HSE06-D3(BJ)": {"highest_filled": -4.7, "lowest_empty": -4.23}}, "dipole_e_Å": -0.24, "positions_Å": "P3 5.55 1.92 21.04; Si14 6.60 0.11 20.14; Si15 3.44 1.95 20.15; Si17 6.58 3.76 20.15"}, {"state": "P in the second atomic layer", "formula": "Si₁₂₂PH₁₂", "forms_relaxed_by_dft": 2, "bonded_neighbours_Å": {"P16": "Si28 2.24, Si6 2.33, Si4 2.33, Si2 2.33, Si134 2.63"}, "loewdin_charges_e": {"P16": 0.08, "mean of all atoms": 0.04}, "moments_muB": {"cell": 1.0, "Si134": 0.49}, "gap_eV": {"r²SCAN+rVV10": 0.66, "HSE06-D3(BJ)": 0.98}, "band_edges_from_the_vacuum_eV": {"r²SCAN+rVV10": {"highest_filled": -5.01, "lowest_empty": -4.35}, "HSE06-D3(BJ)": {"highest_filled": -5.15, "lowest_empty": -4.17}}, "dipole_e_Å": -0.26, "positions_Å": "Si2 8.98 0.18 20.74; Si4 12.00 1.92 20.74; Si6 8.98 3.67 20.74; P16 9.98 1.92 19.58; Si28 9.99 1.92 17.34; Si134 9.99 1.92 22.21"}, {"state": "P in the third atomic layer", "formula": "Si₁₂₂PH₁₂", "forms_relaxed_by_dft": 2, "bonded_neighbours_Å": {"P28": "Si16 2.23, Si38 2.32, Si40 2.32, Si42 2.32"}, "loewdin_charges_e": {"P28": 0.04, "mean of all atoms": 0.04}, "moments_muB": {"cell": 1.0, "Si134": 0.48}, "gap_eV": {"r²SCAN+rVV10": 0.63, "HSE06-D3(BJ)": 0.94}, "band_edges_from_the_vacuum_eV": {"r²SCAN+rVV10": {"highest_filled": -5.05, "lowest_empty": -4.42}, "HSE06-D3(BJ)": {"highest_filled": -5.18, "lowest_empty": -4.24}}, "dipole_e_Å": -0.4, "positions_Å": "Si16 9.98 1.92 19.56; P28 9.99 1.92 17.33; Si38 11.12 -0.05 16.87; Si40 7.71 1.92 16.87; Si42 11.12 3.89 16.87"}, {"state": "P in the sixth atomic layer", "formula": "Si₁₂₂PH₁₂", "forms_relaxed_by_dft": 2, "bonded_neighbours_Å": {"P63": "Si75 2.31, Si53 2.33, Si52 2.33, Si49 2.34"}, "loewdin_charges_e": {"P63": 0.03, "mean of all atoms": 0.04}, "moments_muB": {"cell": 1.0, "Si133": 0.36}, "gap_eV": {"r²SCAN+rVV10": 0.2, "HSE06-D3(BJ)": 0.46}, "band_edges_from_the_vacuum_eV": {"r²SCAN+rVV10": {"highest_filled": -4.71, "lowest_empty": -4.5}, "HSE06-D3(BJ)": {"highest_filled": -4.79, "lowest_empty": -4.33}}, "dipole_e_Å": -0.66, "positions_Å": "Si49 4.46 0.04 14.54; Si52 7.72 1.92 14.53; Si53 4.46 3.80 14.53; P63 5.55 1.92 13.68; Si75 5.55 1.92 11.37"}]}, "notes_on_the_results": {"doubts": ["In the deep reference the dopant's carrier lies mostly on atoms of the surface. So that is no neutral dopant in the bulk, and each value depends on the reference's depth, through the two charges' attraction."]}, "run_times": ["r²SCAN+rVV10 relaxation in our DFT code, with the learned potential PET-MAD choosing the steps, 9 runs (135 atoms): 608 to 1,921 s each on 16 vCPUs (AMD EPYC 9755, Intel Xeon 6975P-C, Intel Xeon Platinum 8488C).", "r²SCAN+rVV10 single point in our DFT code, with a search for lower electronic states, 9 runs (135 atoms): 181 to 883 s each on 16 vCPUs (AMD EPYC, Intel Xeon).", "rev-vdW-DF2 single point in our DFT code, with a search for lower electronic states, 6 runs (135 atoms): 138 to 390 s each on 16 vCPUs (Intel Xeon).", "RPBE single point in our DFT code, with a search for lower electronic states, 6 runs (135 atoms): 97 to 197 s each on 16 vCPUs (AMD EPYC, Intel Xeon).", "HSE06-D3(BJ) single point in our DFT code, with a search for lower electronic states, 6 runs (135 atoms): 526 to 1,767 s each on 16 vCPUs (AMD EPYC, Intel Xeon)."]}